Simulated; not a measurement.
{"formula": "K3NpCl7", "space_group": "Cm", "property": "electric field gradients and quadrupole couplings", "method": {"name": "r²SCAN+U (U = 1 eV on Np)", "program": "dft", "known_error": "In our tests on 74 crystals, none a known magnet or with a U, 83 quadrupole couplings lay typically 10% from the measured ones, but small ones can be far off, and in four salts with nearly degenerate d orbitals Fe's Mössbauer splittings were mostly 1.6 to 3 times too large."}, "notes": ["The gradients are for atoms at rest. Vzz is the tensor's principal value of largest size. A coupling is the size of eQVzz/h, for the isotope's tabulated quadrupole moment Q (Stone, IAEA, INDC(NDS)-0833, 2021). A site's number counts its element's sites in the structure's order.", "Spin–orbit coupling is left out, which can move the gradients at and beside Np. In our tests it moved some heavy elements' by next to nothing, and Bi's in Bi₂Se₃ by over half.", "The gradients are those of the magnetic state, whose order, uneven filling of the orbitals or slight distortion can give a site a gradient or an asymmetry that the structure's symmetry forbids. Where it makes a site's atoms differ, the largest is given. An NQR line leaves out the hyperfine field of that order, which would split it.", "The remaining notes are on the crystal's structure and ground state.", "The ground state's moments on neptunium are the spins alone, without the orbital moments that spin–orbit coupling brings. The real moments on neptunium, and their order, may be quite different, or they may vanish.", "r²SCAN+U can choose the wrong magnetic order, or give one to a crystal that really has none."], "caution": "The crystal's structure or ground state is in some doubt; see the notes after the results.", "values": {"sites": {"K1": {"Vzz_1e21_V_per_m2": 1.22, "asymmetry": 0.62, "isotope": "39K", "quadrupole_coupling_size_MHz": 1.78, "highest_NQR_line_MHz": 0.946}, "K2": {"Vzz_1e21_V_per_m2": 1.7, "asymmetry": 0.75, "isotope": "39K", "quadrupole_coupling_size_MHz": 2.49, "highest_NQR_line_MHz": 1.35}, "Np": {"Vzz_1e21_V_per_m2": null}, "Cl1": {"Vzz_1e21_V_per_m2": 7.28, "asymmetry": 0.13, "Vzz_axis": "towards a neighbouring Np", "isotope": "35Cl", "quadrupole_coupling_size_MHz": 14.4, "highest_NQR_line_MHz": 7.21}, "Cl2": {"Vzz_1e21_V_per_m2": 6.31, "asymmetry": 0.23, "Vzz_axis": "towards a neighbouring Np", "isotope": "35Cl", "quadrupole_coupling_size_MHz": 12.5, "highest_NQR_line_MHz": 6.29}, "Cl3": {"Vzz_1e21_V_per_m2": 6.56, "asymmetry": 0.5, "Vzz_axis": "towards a neighbouring Np", "isotope": "35Cl", "quadrupole_coupling_size_MHz": 13.0, "highest_NQR_line_MHz": 6.75}, "Cl4": {"Vzz_1e21_V_per_m2": 6.35, "asymmetry": 0.47, "Vzz_axis": "towards a neighbouring Np", "isotope": "35Cl", "quadrupole_coupling_size_MHz": 12.5, "highest_NQR_line_MHz": 6.49}, "Cl5": {"Vzz_1e21_V_per_m2": 6.17, "asymmetry": 0.49, "Vzz_axis": "towards a neighbouring Np", "isotope": "35Cl", "quadrupole_coupling_size_MHz": 12.2, "highest_NQR_line_MHz": 6.34}}}, "structure": {"cell": {"a": 10.506, "b": 9.816, "c": 8.304, "beta": 123.74}, "sites": [["K", "2a", 0, 0, 0], ["K", "4b", 0.0083, 0.2688, 0.5226], ["Np", "2a", 0.4515, 0, 0.9815], ["Cl", "2a", 0.127, 0, 0.7433], ["Cl", "2a", 0.3516, 0, 0.2217], ["Cl", "2a", 0.6461, 0, 0.8682], ["Cl", "4b", 0.1355, 0.3135, 0.2407], ["Cl", "4b", 0.362, 0.227, 0.7617]], "relaxed_in": "r²SCAN+U (U = 1 eV on Np)", "starting_structure": "a calculated one from the Alexandria database"}, "ground_state": {"method": "r²SCAN+U", "program": "dft", "energy_above_hull_meV_per_atom": 29, "magnetic_order": "ferromagnetic", "kind_of_order_is_decided_in_this_method": false}, "notes_on_the_results": {"notes": ["In 10²¹ V/m², Vzz comes out as +4.07 (asymmetry 0.68) at Np. That isn't given as a value, since the f shell may be partly filled, and this calculation can't be relied on for which of its orbitals are filled.", "By Löwdin's projections, Cl1's p orbital along the axis of Vzz holds 1.78 electrons, and the two across it 1.92 each on average; Cl3's p orbital along the axis of Vzz holds 1.75 electrons, and the two across it 1.89 each on average; Cl4's p orbital along the axis of Vzz holds 1.74 electrons, and the two across it 1.88 each on average. These counts move charge from anions to cations, so they compare only between sites with like neighbours, and to about 0.03 electron. In our tests an imbalance of under 0.2 electron followed the gradient poorly.", "The remaining notes are on the crystal's structure and ground state.", "The magnetic order is undecided, since the lowest states are too close to rank with confidence. The spins lie 7.2 Å or more apart and hardly couple, so they would be paramagnetic at all but the lowest temperatures.", "The electrons with a U may settle in several states, and this is the lowest that a search found in this cell."]}, "run_times": {"this_property": ["r²SCAN+U single point with electric field gradients (11 atoms, 128 k-points, spin-polarised): 68 s on 16 vCPUs (Intel Xeon).", "r²SCAN+U single point (11 atoms, 128 k-points, spin-polarised): 31 s on 16 vCPUs (AMD EPYC).", "Together these used 26 vCPU-minutes."]}}